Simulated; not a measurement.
{"formula": "Ti2AuO", "space_group": "Cmcm", "property": "Bader charges", "method": {"name": "r²SCAN, with Bader's analysis of the density", "program": "our DFT code", "known_error": "In our tests on over 100 crystals, our DFT code's and VASP's mean charges of an element differed by 0.01 e in the median, and by about 0.3 e at most, in perchlorates, where our DFT code's match a calculation with all the electrons."}, "notes": ["Sites are numbered by element in the order of the structure's list, and are given only where an element's atoms differ by 0.05 e or more.", "A Bader charge is not an oxidation state: in a salt it's usually smaller, and in an alloy it also counts how the atoms share the space.", "Our own script averages the atoms' charges, and gives any maximum of the density on a bond between two like atoms of a non-metal or metalloid to those atoms.", "Electrons between the atoms, as in an electride, count as an atom's unless the density has a maximum there.", "The values leave out spin–orbit coupling."], "caution": "The crystal's structure or ground state is in some doubt; see the notes after the results.", "values": {"mean_charges_e": {"Ti": 1.34, "Au": -1.17, "O": -1.52}, "charges_of_unlike_sites_e": {"Ti1": 1.45, "Ti2": 1.24}, "mean_basin_volumes_Å3": {"Ti": 10.6, "Au": 21.8, "O": 10.2}}, "structure": {"cell": {"a": 2.973, "b": 16.986, "c": 4.213}, "sites": [["Ti", "4c", 0, 0.1117, 0.25], ["Ti", "4c", 0, 0.2924, 0.25], ["Au", "4c", 0, 0.4504, 0.25], ["O", "4c", 0, 0.7019, 0.25]], "relaxed_in": "r²SCAN", "starting_structure": "a calculated one from the Open Quantum Materials Database"}, "ground_state": {"method": "r²SCAN", "program": "our DFT code", "energy_above_hull_meV_per_atom": 119, "magnetic_order": "antiferromagnetic", "kind_of_order_is_decided_in_this_method": false}, "notes_on_the_results": {"notes": ["The remaining notes are on the crystal's structure and ground state.", "The magnetic order is undecided, since the lowest states are too close to rank with confidence. DFT often gives a metal weak moments that the real one lacks, so this one's may not be real."]}, "run_times": {"this_property": ["Our DFT code, r²SCAN single point with Bader charges (16 atoms, 480 k-points, spin-polarised): 92 s on 16 vCPUs (Intel Xeon)."]}}